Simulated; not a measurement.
{"formula": "La2ScSn2", "space_group": "P4/mbm", "property": "plasma frequency and Fermi velocity", "method": {"name": "r²SCAN", "program": "The DFT code and BoltzTraP2 26.3.1", "known_error": "In our tests on 28 metals, its plasma frequencies missed the measured ones by 13% in the median and were mostly too high, most of all in the magnets Fe and FeSn, at 1.7 and 2.6 times the measured."}, "notes": ["BoltzTraP2 interpolated the bands from 80 irreducible k-points. The sums over the Fermi surface are at 300 K, without spin–orbit coupling. The plasma frequency is Drude's, unscreened. All electrons are taken to have one mean free path λ, which isn't calculated. Correlations that make electrons heavier are left out.", "These are the figures of the magnetic order that is given, and can change much with that order."], "caution": "The crystal's structure or ground state is in some doubt; see the notes after the results.", "structure": {"cell": {"a": 7.984, "c": 4.791}, "sites": [["La", "4g", 0.1727, 0.6727, 0], ["Sc", "2b", 0, 0, 0.5], ["Sn", "4h", 0.3678, 0.8678, 0.5]], "relaxed_in": "r²SCAN", "starting_structure": "a calculated one from the Alexandria database"}, "values": {"plasma_frequency_eV": 2.06, "rms_fermi_velocity_1e5_m_per_s": 3.0, "resistivity_times_mean_free_path_1e-16_ohm_m2": 37.4, "lowest_plasma_frequency_eV": 1.5, "highest_plasma_frequency_eV": 2.28, "resistivity_times_mean_free_path_along_best_axis_1e-16_ohm_m2": 31.7, "resistivity_times_mean_free_path_along_worst_axis_1e-16_ohm_m2": 58.7, "spin_polarisation_of_current_percent": 14}, "ground_state": {"method": "r²SCAN", "program": "dft", "energy_above_hull_meV_per_atom": 44, "magnetic_order": "ferromagnetic", "kind_of_order_is_decided_in_this_method": false}, "notes_on_the_results": {"notes": ["The plasma frequency is 2.28 eV in the ab plane and 1.50 along c, with a root mean square of 2.06.", "The resistivity times λ is 31.7 × 10⁻¹⁶ Ω m² in the ab plane and 58.7 along c, with a harmonic mean of 37.4.", "The mean plasma frequency is 1.55 eV for the majority spin and 1.35 eV for the minority spin, which add in squares. In these sums the two spins have 0.26 and 0.29 states per eV and atom, with root-mean-square velocities of 3.29 and 2.71 × 10⁵ m/s. With one relaxation time, the current's spin polarisation is 14%, in favour of the majority spin.", "The remaining notes are on the crystal's structure and ground state.", "The magnetic order is undecided, since a rougher run with opposed spins, which are slight within the atomic spheres, ended near or below parallel spins and wasn't followed up. DFT often gives a metal weak moments that the real one lacks, so this one's may not be real."]}, "run_times": {"this_property": ["r²SCAN single point with band energies, 3 runs (10 atoms, 384 k-points, spin-polarised): from 27 s (bands at 36 k-points) to 52 s (bands at 320 k-points) on 16 vCPUs (AMD EPYC), summing to 1.9 min.", "BoltzTraP2, band interpolation and Boltzmann transport, 2 runs (10 atoms, 16 bands): 4 s (36 irreducible k-points) and 4 s (80 irreducible k-points) on 4 vCPUs (AMD EPYC).", "Together these used 31 vCPU-minutes."]}}